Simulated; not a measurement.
{"formula": "BaZnF4", "space_group": "Pnma", "property": "dielectric response", "method": {"name": "r²SCAN perturbation theory, at 0 K", "program": "dft", "known_error": "In our tests against measurements, in r²SCAN, electronic permittivities of main-group and closed-shell compounds were typically 4% too high (65 crystals), and static ones under 20 were 4% off (85, mostly measured at room temperature)."}, "notes": ["The indices and the reflectance, at normal incidence, hold well below the gap and above the vibrations, and the polarisability is by Clausius and Mossotti's relation. A single permittivity is a mean over directions, and the single index and the reflectance follow from the mean electronic permittivity. The principal indices are listed lowest first, and the birefringence is their spread.", "Tensors have x along a and y in the plane of a and b, and a Born tensor is that of the atom at its site's listed position, with a row for each direction of the field. An element's sites are numbered in the structure's order.", "The listed frequencies are harmonic, at Γ and transverse, with each degenerate set given once. Stability away from Γ wasn't calculated.", "The remaining notes are on the crystal's structure and ground state.", "The gap of a halide in r²SCAN is typically 25 to 35% too narrow, by our tests."], "caution": "The crystal's structure or ground state is in some doubt; see the notes after the results.", "structure": {"cell": {"a": 5.762, "b": 4.24, "c": 14.495}, "sites": [["Ba", "4c", 0.2506, 0.25, 0.1029], ["Zn", "4c", 0.2178, 0.25, 0.8394], ["F", "4c", -0.0167, 0.25, 0.5732], ["F", "4c", 0.0071, 0.25, 0.9455], ["F", "4c", 0.2867, 0.25, 0.3306], ["F", "4c", 0.3947, 0.25, 0.7246]], "relaxed_in": "r²SCAN", "starting_structure": "a calculated one from the Alexandria database"}, "values": {"static_permittivity": 11.1, "electronic_permittivity": 2.42, "ionic_permittivity": 8.72, "refractive_index": 1.56, "principal_refractive_indices": [1.54, 1.557, 1.568], "birefringence": 0.028, "reflectance_below_the_gap": 0.047, "electronic_polarisability_Å3_per_formula_unit": 6.78, "static_permittivity_tensor": [[10.1, 0, 0], [0, 11.5, 0], [0, 0, 11.8]], "electronic_permittivity_tensor": [[2.42, 0, 0], [0, 2.46, 0], [0, 0, 2.37]], "born_charges_e": [{"site": "Ba", "mean": 2.65, "tensor": [[2.64, 0, -0.02], [0, 2.84, 0], [0, 0, 2.46]]}, {"site": "Zn", "mean": 2.25, "tensor": [[2.29, 0, -0.05], [0, 2.26, 0], [-0.03, 0, 2.21]]}, {"site": "F1", "mean": -1.24, "tensor": [[-1.37, 0, 0.04], [0, -1.24, 0], [0.06, 0, -1.12]]}, {"site": "F2", "mean": -1.23, "tensor": [[-1.19, 0, -0.08], [0, -1.18, 0], [-0.06, 0, -1.33]]}, {"site": "F3", "mean": -1.23, "tensor": [[-1.12, 0, -0.07], [0, -1.68, 0], [-0.07, 0, -0.89]]}, {"site": "F4", "mean": -1.19, "tensor": [[-1.25, 0, 0.3], [0, -1.0, 0], [0.28, 0, -1.34]]}], "infrared_active_frequencies_cm-1": [49, 72, 80, 80, 106, 127, 133, 152, 158, 165, 177, 184, 188, 188, 220, 223, 230, 232, 293, 304, 330, 336, 352, 413, 423, 473, 500], "permittivity_that_each_adds": [0.31, 0.33, 0.34, 1.83, 0.04, 0.26, 0.73, 2.04, 0.01, 0.01, 0.49, 0.02, 0.14, 0.43, 0.46, 0.46, 0.0, 0.19, 0.23, 0.09, 0.05, 0.02, 0.04, 0.1, 0.05, 0.03, 0.02], "other_optical_frequencies_cm-1": [36, 49, 52, 68, 76, 80, 87, 92, 102, 110, 113, 113, 131, 133, 153, 155, 163, 163, 171, 182, 186, 191, 195, 217, 235, 240, 244, 244, 265, 277, 280, 283, 291, 313, 319, 323, 336, 369, 419, 448, 474, 517], "highest_polar_longitudinal_frequency_cm-1": 516}, "measured": ["Measured on BaZnF4 (Cmc21): refractive index 1.498 (single crystal, least principal value, along b axis (A21am setting)).", "Measured on BaZnF4 (Cmc21): refractive index 1.499 (at 1060 nm, least principal value).", "Measured on BaZnF4 (Cmc21): refractive index 1.5144 (at 589 nm, middle principal value)."], "ground_state": {"method": "r²SCAN", "program": "dft", "energy_above_hull_meV_per_atom": 8, "magnetic_order": "none"}, "notes_on_the_results": {"notes": ["Of the 8.72 that the ions add to the mean permittivity, 2.04 comes from the vibration at 152 cm⁻¹ (kinetic energy 72% F and 26% Zn), 1.83 from that at 80 cm⁻¹ (44% F, 38% Ba and 18% Zn) and 0.73 from that at 133 cm⁻¹ (50% F, 28% Ba and 22% Zn). The lowest vibration that adds 0.1 or more is at 49 cm⁻¹ (72% Ba, 17% F and 11% Zn), and adds 0.31. The polar vibrations' mean frequency, weighted by what each adds and taken over inverse squares, is 109 cm⁻¹.", "The lowest optical vibration's kinetic energy is 36% F, 32% Ba and 32% Zn, and the highest one's 88% F and 12% Zn.", "The structure's symmetry forbids piezoelectricity.", "The remaining notes are on the crystal's structure and ground state.", "The crystal's relaxation moved far from the starting structure.", "Another structure of this formula, a measured one (COD 2104455) in space group Cmc2_1, lies 6 meV per atom below the crystal."]}, "run_times": {"this_property": ["r²SCAN DFPT Γ-point phonons, permittivity and Born charges with their ground state (24 atoms, 24 k-points, further k-points of its own for the field's response): 2.9 min on 16 vCPUs (Intel Xeon)."]}}